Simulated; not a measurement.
{"formula": "Ba2ZnBiSb", "space_group": "Cmc2_1", "property": "band gap under pressure", "method": {"name": "r²SCAN+rVV10, from cells of slightly less and more volume with the shape and atoms relaxed, at 0 K", "program": "dft", "known_error": "In our tests of r²SCAN on nine mostly stiff crystals without moments, the gap's dE/d ln V was on average 1.0 eV from the measured one and its dE/dP 7 meV per GPa, though a soft crystal's error per GPa can be many times that."}, "notes": ["The remaining notes are on the crystal's structure and ground state.", "The ground state's two gaps alone don't show whether spin–orbit coupling has inverted the bands.", "Without spin–orbit coupling, the gap in r²SCAN+rVV10 of a compound of Pb, Bi or Po can be far wider than the real one, as it is in PbTe and Bi₂Te₃.", "With spin–orbit coupling a gap in r²SCAN+rVV10 is usually too narrow, unless the bands are inverted, so it needn't be nearer the real one than the gap without."], "caution": "Some of these results are doubtful; see the notes after them.", "values": {"gap_slope_with_pressure_meV_per_GPa": 55.4, "gap_slope_with_log_volume_eV": -1.75, "least_direct_gap_slope_with_log_volume_eV": -1.75, "hydrostatic_bulk_modulus_GPa": 31.7}, "structure": {"cell": {"a": 4.851, "b": 18.226, "c": 8.313}, "sites": [["Ba", "4a", 0, 0.0302, 0], ["Ba", "4a", 0, 0.2066, 0.307], ["Zn", "4a", 0, 0.4148, 0.1421], ["Bi", "4a", 0, 0.1629, 0.7134], ["Sb", "4a", 0, 0.4379, 0.7938]], "relaxed_in": "r²SCAN+rVV10", "starting_structure": "a calculated one from the Open Quantum Materials Database"}, "ground_state": {"method": "r²SCAN+rVV10", "program": "dft", "energy_above_hull_meV_per_atom": 60, "band_gap_eV": 0.36, "band_gap_with_spin_orbit_eV": 0.11, "magnetic_order": "none"}, "notes_on_the_results": {"notes": ["With 1% less and more volume (steps of 0.01 in ln V), and the shape and atoms relaxed, the pressure changes by +0.32 and −0.31 GPa, which is a bulk modulus of 31.7 GPa. Each 1% of volume changes a by 0.17%, b by 0.28% and c by 0.55%.", "The r²SCAN+rVV10 gap changes by +17 meV when squeezed and by −19 meV when stretched, so dE/d ln V is −1.75 eV and dE/dP is 55.4 meV per GPa.", "The gap stays direct, so the least direct gap has nearly the same slope.", "Spin–orbit coupling more than halves the gap in r²SCAN+rVV10, so these values, which leave it out, may be far off."]}, "run_times": {"this_property": ["r²SCAN+rVV10 relaxation in a fixed cell, 6 runs (10 atoms, 144 k-points): from 12 s (1 step) to 31 s (4 steps) on 16 vCPUs (AMD EPYC), summing to 2.4 min.", "r²SCAN+rVV10 single point with band energies, 3 runs (10 atoms, 60 k-points, bands at 17 k-points): 22 to 23 s each on 4 vCPUs (AMD EPYC), summing to 68 s.", "Together these used 43 vCPU-minutes."]}}